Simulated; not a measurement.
{"formula": "Ca3Pt8In", "space_group": "R3m", "property": "plasma frequency and Fermi velocity", "method": {"name": "r²SCAN", "program": "The DFT code and BoltzTraP2 26.3.1", "known_error": "In our tests on 28 metals, its plasma frequencies missed the measured ones by 13% in the median and were mostly too high, most of all in the magnets Fe and FeSn, at 1.7 and 2.6 times the measured."}, "notes": ["BoltzTraP2 interpolated the bands from 98 irreducible k-points. The sums over the Fermi surface are at 300 K, without spin–orbit coupling. The plasma frequency is Drude's, unscreened. All electrons are taken to have one mean free path λ, which isn't calculated. Correlations that make electrons heavier are left out."], "structure": {"cell": {"a": 5.389, "c": 26.413}, "sites": [["Ca", "3a", 0, 0, 0], ["Ca", "3a", 0, 0, 0.1276], ["Ca", "3a", 0, 0, 0.5054], ["Pt", "3a", 0, 0, 0.3148], ["Pt", "3a", 0, 0, 0.8149], ["Pt", "9b", 0.1665, 0.8335, 0.8985], ["Pt", "9b", 0.1675, 0.8325, 0.3981], ["In", "3a", 0, 0, 0.6281]], "relaxed_in": "r²SCAN", "starting_structure": "a calculated one from the Alexandria database"}, "values": {"plasma_frequency_eV": 3.67, "rms_fermi_velocity_1e5_m_per_s": 4.58, "resistivity_times_mean_free_path_1e-16_ohm_m2": 18.4, "lowest_plasma_frequency_eV": 3.43, "highest_plasma_frequency_eV": 3.79, "resistivity_times_mean_free_path_along_best_axis_1e-16_ohm_m2": 17.1, "resistivity_times_mean_free_path_along_worst_axis_1e-16_ohm_m2": 21.7}, "ground_state": {"method": "r²SCAN", "program": "dft", "energy_above_hull_meV_per_atom": 12, "magnetic_order": "none"}, "notes_on_the_results": {"notes": ["The plasma frequency is 3.79 eV in the ab plane and 3.43 along c, with a root mean square of 3.67. On their own k-mesh, these sums have 0.45 states per eV and atom at the Fermi level.", "The resistivity times λ is 17.1 × 10⁻¹⁶ Ω m² in the ab plane and 21.7 along c, with a harmonic mean of 18.4."]}, "run_times": {"this_property": ["r²SCAN single point with band energies (12 atoms, 242 k-points, bands at 48 k-points): 37 s on 4 vCPUs (AMD EPYC).", "r²SCAN single point with band energies, 2 runs (12 atoms, 242 k-points): 16 s (bands at 98 k-points) and 49 s (bands at 320 k-points) on 16 vCPUs (AMD EPYC).", "BoltzTraP2, band interpolation and Boltzmann transport, 2 runs (12 atoms, 8 bands): 8 s (98 irreducible k-points) and 10 s (48 irreducible k-points) on 4 vCPUs (Intel Xeon).", "Together these used 21 vCPU-minutes."]}}